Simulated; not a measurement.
{"formula": "YNiPd", "space_group": "Imma", "property": "orbital make-up of the electronic states", "method": {"name": "r²SCAN, with Löwdin's projections of the states", "program": "our DFT code", "known_error": "In our tests on 61 crystals, our DFT code and VASP agreed within 0.05 eV on a centre and 1 point on a share nine times in ten, but another choice of orbitals often changes a share by 10 to 60% of itself, and typically moves a centre by 0.1 eV, or by 0.3 for an early metal's d and 0.7 for a metal's p."}, "notes": ["Our DFT code projects the states on free atoms' orbitals, made orthogonal by Löwdin's method, and our own script averages over energy, so counts and shares are approximate.", "A shell's centre is the mean energy of the middle 80% of its filled states, over all its element's atoms, and its marks are the means around their 10% and 90% points. Its count includes its share of the bonds, so a formally empty shell has one too.", "Energies are from the Fermi level, and states are counted down to −12 eV, or −17 for Y 4d. A shell may have gaps between its marks, so its centre is a mean and needn't be a level. Weight in a distant band can pull a mark far out, and the centre too.", "Densities of states are of both spins, and are converged to about 5%, except beside narrow peaks and in dips. Those at the Fermi level are averaged over about 0.1 eV, so beside a steep edge they take in its tail.", "The rest of the states lies in shells that aren't named, such as most elements' outer s, or in no orbital, as between the atoms. Most metals' empty p shells aren't projected on, so their neighbours' counts and shares take in part of that weight.", "The d shell of Y is wide enough to take in part of the neighbours' states, so its weight in the filled states and at the Fermi level can be too high."], "values": {"filled_shells": {"Y 4d": {"electrons_per_atom": 2.1, "centre_eV": -2.66, "lower_mark_eV": -4.8, "upper_mark_eV": -0.5}, "Ni 3d": {"electrons_per_atom": 8.9, "centre_eV": -1.62, "lower_mark_eV": -3.1, "upper_mark_eV": -0.7}, "Pd 4d": {"electrons_per_atom": 9.3, "centre_eV": -3.68, "lower_mark_eV": -4.9, "upper_mark_eV": -1.8}}, "states_at_the_fermi_level_per_eV_per_atom": 0.46, "mean_states_per_eV_per_atom_in_ranges_from_the_fermi_level": {"−1.5 to 0 eV": 1.25, "−0.3 to 0 eV": 0.47, "0 to 0.3 eV": 0.6, "0 to 1.5 eV": 0.84}, "shares_at_the_fermi_level_percent": {"Y 4d": 32, "Ni 3d": 30, "Pd 4d": 11, "the rest": 27}, "states_at_the_fermi_level_per_eV_per_atom_of_its_element": {"Y 4d": 0.44, "Ni 3d": 0.42, "Pd 4d": 0.15}}, "structure": {"cell": {"a": 5.123, "b": 5.408, "c": 7.316}, "sites": [["Y", "4e", 0, 0.25, 0.618], ["Ni", "4c", 0.25, 0.25, 0.25], ["Pd", "4a", 0, 0, 0]], "relaxed_in": "r²SCAN", "starting_structure": "a calculated one from the Alexandria database"}, "ground_state": {"method": "r²SCAN", "program": "our DFT code", "energy_above_hull_meV_per_atom": 92, "magnetic_order": "none"}, "notes_on_the_results": {"notes": ["Within 1.5 eV of the Fermi level the density of states, per eV and atom and averaged over about 0.1 eV, is highest (2.29) at −1.20 eV. It stays above half of that from −2.63 to −0.78 eV, which reaches beyond those 1.5 eV. Within 1.5 eV of the Fermi level it is lowest (0.37) at −0.10 eV."]}, "run_times": {"this_property": ["Our DFT code, r²SCAN single point with density of states (6 atoms, 9×9×9 k-mesh, 16×16×16 k-mesh for the density of states): 25 s on 16 vCPUs (AMD EPYC)."]}}